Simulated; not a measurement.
{"formula": "TlLuTe2", "space_group": "R-3m", "property": "Seebeck coefficient against doping and temperature", "of": {"carriers": "electrons"}, "method": {"name": "Boltzmann equation at a constant relaxation time, on HSE06's bands with spin–orbit coupling, as our own script fitted them to its levels and r²SCAN's", "program": "The DFT code and BoltzTraP2 26.3.1", "known_error": "In our tests on 16 doped crystals with gaps under 1 eV in r²SCAN, it missed 66 measured coefficients by 20 μV/K in the median, and nine in ten by under 70. Our checks add no k-points between the lines that a note describes, so a value can occasionally be off by several times what they show, above all where many bands cross near an edge, as in a supercell."}, "notes": ["Each mass is that of one parabolic band with as many electrons and the same conductivity or Seebeck coefficient. Those are of the electrons alone, and count the undoped crystal's own among them.", "The values without an axis are for grains of all orientations side by side.", "While one sign of carrier conducts, the coefficient depends on how the relaxation time changes with energy, and not on its length. The second set of values has scattering in proportion to the density of states, which in doped crystals missed measurements by more, nearly always falling short, and sometimes had the wrong sign.", "The highest power factor is sought among the dopings of 10¹⁷ to 10²¹ per cm³ that give the coefficient the carriers' own sign, and leave the Fermi level within 0.5 eV of the gap.", "Doping only moves the Fermi level in the static crystal's bands, which is crude at 10²¹ per cm³. Phonon drag and polarons are left out, and whether the crystal can be so doped or so heated isn't calculated.", "The remaining notes are on the crystal's structure and ground state.", "Without spin–orbit coupling, a narrow gap in r²SCAN+rVV10 of a compound of Sb, Te, Hg or Tl can be too wide as well as too narrow.", "With spin–orbit coupling a gap in r²SCAN+rVV10 is usually too narrow, so it needn't be nearer the real one than the gap without."], "caution": "Some of these results are doubtful; see the notes after them.", "structure": {"cell": {"a": 4.336, "c": 24.289}, "sites": [["Tl", "3a", 0, 0, 0], ["Lu", "3b", 0, 0, 0.5], ["Te", "6c", 0, 0, 0.2369]], "relaxed_in": "r²SCAN+rVV10", "starting_structure": "a calculated one from the Materials Project"}, "values": {"net_doping_per_cm3": [1e+18, 1e+19, 1e+20, 1e+21], "seebeck_coefficient_microvolt_per_K": {"300 K": [-582, -385, -196, -52], "600 K": [-668, -471, -276, -104], "900 K": [-370, -515, -325, -144]}, "seebeck_coefficient_with_scattering_by_density_of_states_microvolt_per_K": {"300 K": [-531, -334, -151, -28], "600 K": [-578, -421, -228, -58], "900 K": [429, -304, -271, -90]}, "seebeck_coefficient_by_axis_microvolt_per_K": {"a": {"300 K": [-584, -387, -198, -52], "600 K": [-669, -471, -276, -101], "900 K": [-472, -516, -323, -139]}, "c": {"300 K": [-569, -372, -181, -59], "600 K": [-660, -467, -274, -131], "900 K": [13, -514, -342, -172]}}, "conductivity_over_relaxation_time_1e18_per_ohm_m_s": {"300 K": [0.064, 0.64, 6.3, 53], "600 K": [0.058, 0.58, 5.7, 49], "900 K": [0.081, 0.52, 5.1, 45]}, "conductivity_over_relaxation_time_by_axis_1e18_per_ohm_m_s": {"a": {"300 K": [0.084, 0.83, 8.2, 71], "600 K": [0.076, 0.76, 7.5, 65], "900 K": [0.096, 0.68, 6.7, 58]}, "c": {"300 K": [0.025, 0.25, 2.4, 16], "600 K": [0.021, 0.21, 2.0, 17], "900 K": [0.051, 0.19, 1.9, 18]}}, "undoped_seebeck_coefficient_microvolt_per_K": {"600 K": 208, "900 K": 130}, "undoped_seebeck_coefficient_with_scattering_by_density_of_states_microvolt_per_K": {"600 K": 639, "900 K": 421}, "undoped_seebeck_coefficient_by_axis_microvolt_per_K": {"a": {"600 K": 20, "900 K": -3}, "c": {"600 K": 544, "900 K": 368}}, "undoped_conductivity_over_relaxation_time_1e18_per_ohm_m_s": {"600 K": 0.0035, "900 K": 0.078}, "undoped_conductivity_over_relaxation_time_by_axis_1e18_per_ohm_m_s": {"a": {"600 K": 0.0034, "900 K": 0.075}, "c": {"600 K": 0.0037, "900 K": 0.085}}, "undoped_carriers_of_each_sign_per_cm3": {"600 K": 1.8e+16, "900 K": 4.4e+17}, "fermi_level_above_the_conduction_band_bottom_eV": {"300 K": [-0.11, -0.05, 0.02, 0.17], "600 K": [-0.28, -0.16, -0.03, 0.15], "900 K": [-0.46, -0.29, -0.11, 0.12]}, "conductivity_mass_in_electron_masses": {"300 K": [0.44, 0.44, 0.45, 0.53], "600 K": [0.49, 0.49, 0.49, 0.57], "900 K": [0.55, 0.55, 0.56, 0.63]}, "seebeck_mass_in_electron_masses": {"300 K": [2.0, 2.0, 2.0, 1.8], "600 K": [1.9, 1.9, 1.9, 1.9], "900 K": [1.9, 1.9, 1.9, 1.9]}, "highest_power_factor_over_relaxation_time_1e10_W_per_m_K2_s": {"300 K": 26, "600 K": 60, "900 K": 93}, "doping_at_that_power_factor_per_cm3": {"300 K": 2e+20, "600 K": 4e+20, "900 K": 8e+20}, "seebeck_coefficient_at_that_power_factor_microvolt_per_K": {"300 K": -146, "600 K": -158, "900 K": -162}, "gap_of_these_bands_eV": 0.79}, "ground_state": {"method": "r²SCAN+rVV10", "program": "dft", "energy_above_hull_meV_per_atom": 0, "magnetic_order": "none"}, "notes_on_the_results": {"notes": ["The bands are r²SCAN's, corrected by a fit to HSE06's own levels at 46 k-points. Near the edges the fit misses a point that is left out of it by about 3 meV, on average.", "The bands have a gap of 0.79 eV, against a gap of 0.63 eV in r²SCAN with spin–orbit coupling.", "Within 0.3 eV of their bottom, the conduction bands have minima at a point near k = (0, 0.43, 1.32) (6 valleys), at the zone-boundary point k = (0, 0.5, 1) (3 valleys, 0.21 eV higher) and at a point near k = (0.28, 0.29, 1.49) (6 valleys, 0.21 eV higher). Here k is in the reciprocal axes of the conventional cell. Valleys with a barrier of under 15 meV between them count as one. Where two bands cross, the interpolation can make the crossing look like a valley.", "The sums count the calculated bands' states within 1.2 eV of the band edges, with BoltzTraP2's limit on the Fermi function's argument (fd._FD_XMAX) set to 60. For the second set, our script finds the mean squared velocity at each energy in bins of 0.005 meV, on up to eight randomly shifted k-meshes.", "BoltzTraP2 interpolated the bands from 1,321 k-points that symmetry leaves distinct, and misses further points near the edges by about 1 meV. The crystal's lattice planes lie up to 8.1 Å apart, so each k-point near a band edge was put on a line of 16 across the zone, at right angles to those planes. As a check, the sums were repeated with lines of half as many, and with a Fourier series that is smoother from one line to the next, each time with other random shifts. That changes the given tables of Seebeck coefficients and conductivities by 1% or less, with a coefficient's size taken as at least 86 μV/K and at most 500.", "The undoped crystal's own electrons and holes change the coefficient by 10 μV/K or more up to 10¹⁸ per cm³ at 900 K, and the second set's often at heavier doping and lower temperature too. Those values hang on the gap, and on giving electrons and holes the same relaxation time.", "The undoped values hang on the gap, and the coefficient above all on the assumption that electrons and holes have the same relaxation time. At 600 K they hold only for a perfect crystal, since a real one's defects can outnumber so few carriers. At 300 K so few carriers cross the gap that they aren't given."]}, "run_times": {"this_property": ["r²SCAN single point, 2 runs (4 atoms): 6 s (81 k-points) and 7 s (338 k-points) on 4 vCPUs.", "r²SCAN single point with band energies, 2 runs (4 atoms, 196 k-points): 7 s (bands at 14 k-points) and 10 s (bands at 99 k-points) on 4 vCPUs.", "r²SCAN+SOC single point with band energies, 3 runs (4 atoms, 196 k-points): from 9 s (bands at 42 k-points) to 17 s (bands at 165 k-points) on 16 vCPUs (AMD EPYC), summing to 41 s.", "r²SCAN+SOC single point with band energies, 3 runs (4 atoms, 196 k-points): from 14 s (bands at 8 k-points) to 17 s (bands at 9 k-points) on 4 vCPUs (AMD EPYC), summing to 47 s.", "Gaussian-process model of a hybrid's correction to the bands, 3 runs: 1 to 2 s each on 4 vCPUs (AMD EPYC), summing to 4 s.", "HSE06+SOC single point with band energies, 2 runs (4 atoms, 49 k-points, light settings): 54 s (bands at 17 k-points) and 74 s (bands at 21 k-points) on 16 vCPUs (AMD EPYC).", "r²SCAN+SOC single point with band energies, 6 runs (4 atoms, 196 k-points): from 31 s to 32 s (both of those: bands at 173 k-points) on 16 vCPUs (Intel Xeon), summing to 3.1 min.", "BoltzTraP2, band interpolation and Boltzmann transport, 3 runs (4 atoms, 4 bands): from 13 s (669 irreducible k-points) to 16 s (1,321 irreducible k-points) on 4 vCPUs (AMD EPYC), summing to 43 s.", "BoltzTraP2, band interpolation and search for valleys (4 atoms, 4 bands, 290 irreducible k-points): 5 s on 4 vCPUs (AMD EPYC).", "Together these used 1.7 vCPU-hours."]}}